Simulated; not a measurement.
{"formula": "MnNi9Ge2", "space_group": "P4/mmm", "property": "magnetocrystalline anisotropy and orbital moments", "method": {"name": "r²SCAN with spin–orbit coupling, in the projected form, by second variation, summed by tetrahedra", "program": "dft", "known_error": "On 20 ferromagnetic metals in our tests, given their measured structures and orders, it had the measured easy direction for 16 and the anisotropy constant within a factor of two for 10, but another order can reverse its sign. r²SCAN has no unique form for spins that can tilt. On 60 random magnets with small cells, in the DFT code but with smearing, older PAW data and coarser k-meshes, the spin–orbit part in its multicollinear form, which we trust less, differed from the projected form's by a median of 21%, and had the other sign for 6. In the projected form, second variation came within 10% of self-consistent runs for 56 of the 58 of those that had both."}, "notes": ["These values belong to the calculated collinear order, which may well not be the real one, and another order would have others.", "The anisotropy is for 0 K, and includes the dipolar energy. We haven't tested the orbital moments against measurements.", "An element's sites are numbered as they come in the structure.", "The remaining notes are on the crystal's structure and ground state.", "r²SCAN can give a metal moments that are too large, or that the real one lacks, and can choose the wrong order."], "caution": "Some of these results are doubtful; see the notes after them.", "structure": {"cell": {"a": 3.543, "c": 10.612}, "sites": [["Mn", "1a", 0, 0, 0], ["Ni", "1c", 0.5, 0.5, 0], ["Ni", "2e", 0, 0.5, 0.5], ["Ni", "2h", 0.5, 0.5, 0.3353], ["Ni", "4i", 0, 0.5, 0.1676], ["Ge", "2g", 0, 0, 0.3317]], "relaxed_in": "r²SCAN", "starting_structure": "a calculated one from the Alexandria database"}, "values": {"anisotropy_constant_MJ_per_m3": -0.017, "anisotropy_energy_meV_per_magnetic_atom": -0.0024, "easy_plane_at_right_angles_to": "c", "direction_is_clear_of_the_k_point_error": false, "spin_magnetisation_T": 0.61, "orbital_moments_μB": {"spins along c": {"Mn": 0.013, "Ni1": 0.034, "Ni2": 0.015, "Ni3": 0.009, "Ni4": 0.029}, "spins along a": {"Mn": 0.015, "Ni1": 0.036, "Ni2": 0.011, "Ni3": 0.02, "Ni4": 0.024}}}, "ground_state": {"method": "r²SCAN", "program": "dft", "energy_above_hull_meV_per_atom": 14, "magnetic_order": "ferromagnetic", "kind_of_order_is_decided_in_this_method": false}, "notes_on_the_results": {"notes": ["Spin–orbit coupling is added to the collinear state by second variation. In r²SCAN the spin moments within atomic spheres are Mn 3.59, Ni1 0.71, Ni2 0.22, Ni3 0.30, Ni4 0.51 μB. The magnetic atoms are taken to be those of Mn, Ni1 and Ni4.", "The spins come out lying in the plane at right angles to c. Along c they cost 0.0024 meV per magnetic atom more, so K = −0.0171 MJ/m³, to within about 0.0362 from the k-points and how they are summed. K is too near its error, so which direction is easier isn't settled.", "In meV per magnetic atom, the energy along a less that along c is made of +0.0236 from spin–orbit coupling in second variation with smearing, −0.0077 from removing the smearing and −0.0182 from the dipolar fields between the atoms (without a sample's shape). Half the change in each element's spin–orbit energy is Mn +0.0061, Ni +0.0137, Ge +0.0043. That splits what two elements cause together equally between them, and would add up to the first part if second order were exact.", "Orbital moments are means over a site's atoms, projected on orthogonalised (Löwdin) atomic orbitals, in second variation, and positive where parallel to the atom's spin.", "The anisotropy field 2|K|/M would be 0.071 T, but no field, magnetic hardness or energy product is given as a value, since K's sign isn't settled.", "The dipolar part is summed over the spin density of the run without spin–orbit coupling. It leaves out each atom's field on itself, taking an atom to be all the points that lie nearest to it. With touching spheres as the atoms, it would be −0.0181 meV per magnetic atom, in place of −0.0182.", "In its projected form, r²SCAN sees the spin density only along the direction that is being tested, so a tilt of the spins away from that direction has no exchange field.", "The finest k-mesh has 2,304 points. The directions' energies are summed on it by tetrahedra, which have no smearing but converge more slowly with the k-mesh. The density, the spin and orbital moments and the elements' shares have a Gaussian smearing of 0.1 eV. The PAW data and the cutoff, of 528 eV, are the defaults of the DFT code.", "The remaining notes are on the crystal's structure and ground state.", "The magnetic order is undecided, since the lowest states are too close to rank with confidence."]}, "run_times": {"this_property": ["r²SCAN single point (12 atoms, 288 k-points, spin-polarised): 34 s on 4 vCPUs (Intel Xeon).", "NumPy and SciPy, dipolar sum over the spin density: 7 s on 4 vCPUs (Intel Xeon).", "r²SCAN single point with force-theorem magnetic anisotropy, continued from the converged state (12 atoms, 288 k-points, 2,304-point k-mesh for the non-self-consistent bands, spin-polarised): 5.2 min on 4 vCPUs (Intel Xeon).", "Together these used 23 vCPU-minutes."]}}